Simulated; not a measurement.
{"formula": "K3Cu(CN)4", "space_group": "R3c", "property": "orbital make-up of the electronic states", "method": {"name": "r²SCAN, with Löwdin's projections of the states", "program": "our DFT code", "known_error": "In our tests on 61 crystals, our DFT code and VASP agreed within 0.05 eV on a centre and 1 point on a share nine times in ten, but another choice of orbitals often changes a share by 10 to 60% of itself, and typically moves a centre by 0.1 eV, or by 0.3 for an early metal's d and 0.7 for a metal's p."}, "notes": ["Our DFT code projects the states on free atoms' orbitals, made orthogonal by Löwdin's method, and our own script averages over energy, so counts and shares are approximate.", "A shell's centre is the mean energy of the middle 80% of its filled states, over all its element's atoms, and its marks are the means around their 10% and 90% points. Its count includes its share of the bonds, so a formally empty shell has one too.", "What a shell has below the lowest energy that is counted, as in the 2s bands of N, O and F, is left out, so its count can be short.", "Energies are from the valence-band top, and states are counted down to −12 eV, or −17 for K 3p. A shell may have gaps between its marks, so its centre is a mean and needn't be a level. Weight in a distant band can pull a mark far out, and the centre too.", "The shares of the highest filled and the lowest empty state are means over any states that are degenerate with them. Those within 0.3 eV can differ, since a flatter band nearby can outweigh that state.", "The rest of the states lies in shells that aren't named, such as most elements' outer s, or in no orbital, as between the atoms. Most metals' empty p shells aren't projected on, so their neighbours' counts and shares take in part of that weight.", "The remaining notes are on the crystal's structure and ground state.", "The gap in r²SCAN is typically 20 to 30% too narrow, by our tests."], "structure": {"cell": {"a": 9.64, "c": 17.042}, "sites": [["K", "18b", 0.044, 0.4275, 0], ["Cu", "6a", 0, 0, 0.0567], ["C", "6a", 0, 0, 0.1712], ["C", "18b", 0.0171, 0.1971, 0.5198], ["N", "6a", 0, 0, 0.2399], ["N", "18b", 0.0107, 0.3803, 0.1684]], "relaxed_in": "r²SCAN", "starting_structure": "a calculated one from the Materials Project"}, "values": {"filled_shells": {"K 3p": {"electrons_per_atom": 6.0, "centre_eV": -12.57, "lower_mark_eV": -12.6, "upper_mark_eV": -12.5}, "Cu 3d": {"electrons_per_atom": 9.5, "centre_eV": -1.31, "lower_mark_eV": -4.0, "upper_mark_eV": 0.0}, "C 2p": {"electrons_per_atom": 2.6, "centre_eV": -3.48, "lower_mark_eV": -5.9, "upper_mark_eV": -2.0}, "N 2p": {"electrons_per_atom": 3.7, "centre_eV": -3.3, "lower_mark_eV": -5.0, "upper_mark_eV": -1.8}}, "shares_within_0.3_eV_of_the_valence_band_top_percent": {"Cu 3d": 57, "N 2p": 14, "C 2p": 11, "the rest": 18}, "shares_within_0.3_eV_of_the_conduction_band_bottom_percent": {"C 2p": 42, "N 2p": 27, "Cu 3d": 4, "the rest": 27}, "shares_of_the_highest_filled_state_percent": {"Cu 3d": 56, "N 2p": 14, "C 2p": 12, "the rest": 18}, "shares_of_the_lowest_empty_state_percent": {"C 2p": 40, "N 2p": 24, "Cu 3d": 5, "the rest": 32}}, "ground_state": {"method": "r²SCAN", "program": "our DFT code", "energy_above_hull_meV_per_atom": 44, "magnetic_order": "none"}, "notes_on_the_results": {"notes": ["The highest energy at which K 3p holds most of the states is −12.47 eV, and the next band begins 5.30 eV above that."]}, "run_times": {"this_property": ["Our DFT code, r²SCAN single point with density of states (24 atoms, 4×4×4 k-mesh, 8×8×8 k-mesh for the density of states): 52 s on 16 vCPUs (AMD EPYC)."]}}